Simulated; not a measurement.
{"formula": "CuNbS3", "space_group": "Pnma", "property": "point defect", "of": {"defect": "W on Nb's site"}, "method": {"name": "DD-RSH-CAM supercell at one k-point, with the atoms held where r²SCAN left them after a search in PBEsol, and corrected for its size", "program": "VASP 6.6.1, with our DFT code for the band gap and the permittivities, and pydefect 0.10.1 for the correction", "known_error": "Seventeen donors' levels were 0.19 eV from measured ones on average, but the six deeper than 0.1 eV were 0.4 off and the worst 1.7."}, "notes": ["Where W has a partly filled d or f shell, its levels are less sure, since its structures and spins come from semilocal functionals, and a hybrid too can misplace such a shell.", "Only the nearest neighbours are listed, so longer bonds may be left out.", "The remaining notes are on the crystal's structure and ground state.", "r²SCAN puts Cu's and Ag's filled d levels too high, so such a compound's gap is typically 0.6 to 1.1 eV too narrow, and can close."], "caution": "Some of these results are doubtful; see the notes after them.", "values": {"host_band_gap_eV": 1.02, "stable_charges": [1, 0], "further_charges_may_be_stable": true, "transition_levels": [{"charges": "+1/0", "above_valence_band_eV": 0.52, "below_conduction_band_eV": 0.51}]}, "structure": {"cell": {"a": 9.542, "b": 3.512, "c": 11.926}, "sites": [["Cu", "4c", 0.2287, 0.25, 0.2132], ["Nb", "4c", 0.3944, 0.25, 0.8657], ["S", "4c", 0.277, 0.25, 0.3988], ["S", "4c", 0.4182, 0.25, 0.0986], ["S", "4c", 0.4157, 0.25, 0.6748]], "relaxed_in": "r²SCAN", "starting_structure": "a calculated one from the Open Quantum Materials Database"}, "ground_state": {"method": "r²SCAN", "program": "our DFT code", "energy_above_hull_meV_per_atom": 0, "magnetic_order": "none"}, "notes_on_the_results": {"notes": ["Those differ slightly, which adds to the error of any difference between the runs, and can by itself fail a check.", "Charges from +1 to −1 were calculated, in a supercell of 60 atoms whose images lie 9.5 Å apart. There, at one mean-value k-point, away from Γ, VASP relaxed ten defect structures with PBEsol, and then, with r²SCAN, the best at each charge that the defect held. A relaxation stops, often at its first step in the second functional, once it is predicted to gain under 4 meV more in the first or 8 meV in the second, and that gain is counted. One that runs out of steps may have up to 50 meV left. The size correction (after Kumagai and Oba) uses a static permittivity of 9 to 55 by axis, from our DFT code's perturbation theory with r²SCAN. That functional gives this crystal a direct gap of only 0.54 eV, so the permittivity is a rough one, from a coarse k-mesh that avoids the points of high symmetry.", "VASP then ran DD-RSH-CAM on four of the defect's structures and on the perfect cell, with the atoms held. Those are the states that were stable in r²SCAN or might become so, with any other spin that lay lowest in PBEsol but that neither of the two could hold, and the hybrid hasn't tested any other charge. The valence-band top is the perfect cell's highest level, moved by r²SCAN's step from its k-point to the true top, and the gap of 1.0 eV is DD-RSH-CAM's by our DFT code. DD-RSH-CAM's share of exact exchange falls from 100% at short range to 8% at long range, which is the inverse of the crystal's electronic permittivity, and is half way between at 0.4 Å. Where a band edge is made of d levels whose shell isn't full, DD-RSH-CAM's gap can be far too wide: by 1 to 3 eV in the monoxides from MnO to NiO (Liu et al., 2020, J. Phys.: Condens. Matter 32, 015502). In our tests it is 0.7 eV too wide in TiO₂, whose shell is empty, and in LiCoO₂, whose cobalt has no moment, it is 6.5 eV where HSE06 gives 4.2. In our tests DD-RSH-CAM gives Cu₂O its measured gap, but makes those of CuCl, CuBr and CuI 0.5 to 0.8 eV too wide.", "As the Fermi level rises through the gap, the defect's charge goes from +1 to 0. (+1/0) lies 0.52 eV above the valence-band top and 0.51 eV below the conduction-band bottom. No negative state was found to be stable in the gap (but no starting structure put a second electron into the first one's distortion).", "Counting from the valence-band top, the study from r²SCAN's energies, in HSE06's gap of 1.0 eV, has (+1/0) at 0.72 eV. That puts (+1/0) 0.29 eV below HSE06's conduction-band bottom. That study's energy at a charge of 0 isn't plain r²SCAN's, whose self-interaction tends to spread a carrier. The trapped electron's energy is taken from its orbital, as calculated in the same structure without that carrier. Not all of that study's levels are settled.", "At a charge of +1, it has 6 S at 2.24 to 2.71 Å and 2 Cu at 2.76 Å, where Nb had 6 S at 2.29 to 2.79 Å and 2 Cu at 2.79 Å. At a charge of 0, with one unpaired electron and 71% of the atoms' spin on one W, it has 6 S at 2.23 to 2.71 Å and 2 Cu at 2.77 Å, where Nb had 6 S at 2.29 to 2.79 Å and 2 Cu at 2.79 Å."]}, "run_times": {"this_property": ["Our DFT code, r²SCAN DFPT permittivity and Born charges with their ground state (20 atoms, 96 k-points, 420-point k-mesh for the density and further k-points of its own for the field's response): 3.9 min on 16 vCPUs (Intel Xeon).", "Our DFT code, RPA@r²SCAN dielectric matrix at one q-point with its ground state (20 atoms, 3 k-points, 1,667 empty bands, 150 eV screening cutoff): 33 s on 16 vCPUs (AMD EPYC).", "Our DFT code, DD-RSH-CAM single point (20 atoms, 48 k-points): 74 s on 32 vCPUs (AMD EPYC).", "Our DFT code, DD-RSH-CAM's screened stand-in single point with band energies (20 atoms, 48 k-points, bands at 3 k-points): 5.6 min on 32 vCPUs (Intel Xeon).", "Our DFT code, r²SCAN single point (20 atoms, 24 k-points): 18 s on 4 vCPUs (Intel Xeon).", "Our DFT code, HSE06 single point with band energies (20 atoms, 48 k-points, bands at 3 k-points): 2.5 min on 32 vCPUs (Intel Xeon).", "Our DFT code, r²SCAN single point with band energies (20 atoms, 48 k-points, bands at 4 k-points): 21 s on 4 vCPUs (Intel Xeon).", "Our DFT code, r²SCAN DFPT permittivity and Born charges with their ground state (20 atoms, 24 k-points): 5.8 min on 16 vCPUs (Intel Xeon).", "Our DFT code, r²SCAN DFPT Γ-point phonons with their ground state (20 atoms, 24 k-points): 45 min on 16 vCPUs (Intel Xeon).", "pydefect, finite-size charge corrections, 17 runs: 2 to 4 s each on 4 vCPUs (AMD EPYC), summing to 42 s.", "Its runs, timed or not, include those on the perfect crystal, and the semilocal search for the defect's structures."]}}